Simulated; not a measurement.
{"formula": "Ca4Zn3", "space_group": "R-3m", "property": "electric field gradients and quadrupole couplings", "method": {"name": "r²SCAN", "program": "dft", "known_error": "In our tests on 74 crystals, 83 quadrupole couplings of various elements lay typically 10% from the measured ones, and within 25% four times in five, though small ones can be far off."}, "notes": ["The gradients are for atoms at rest. Vzz is the tensor's principal value of largest size. A coupling is the size of eQVzz/h, for the isotope's tabulated quadrupole moment Q (Stone, IAEA, INDC(NDS)-0833, 2021). A site's number counts its element's sites in the structure's order."], "caution": "Some of these results are doubtful; see the notes after them.", "structure": {"cell": {"a": 5.185, "c": 25.032}, "sites": [["Ca", "6c", 0, 0, 0.1247], ["Ca", "6c", 0, 0, 0.3755], ["Zn", "3a", 0, 0, 0], ["Zn", "6c", 0, 0, 0.2525]], "relaxed_in": "r²SCAN", "starting_structure": "a calculated one from the Alexandria database"}, "values": {"sites": {"Ca1": {"Vzz_1e21_V_per_m2": -1.6, "asymmetry": 0.0, "isotope": "43Ca", "quadrupole_coupling_size_MHz": 1.58, "highest_NQR_line_MHz": 0.338}, "Ca2": {"Vzz_1e21_V_per_m2": 1.83, "asymmetry": 0.0, "isotope": "43Ca", "quadrupole_coupling_size_MHz": 1.8, "highest_NQR_line_MHz": 0.386}, "Zn1": {"Vzz_1e21_V_per_m2": 0.85, "asymmetry": 0.0, "Vzz_axis": "along c (towards a neighbouring Ca)", "isotope": "67Zn", "quadrupole_coupling_size_MHz": 2.5, "highest_NQR_line_MHz": 0.75}, "Zn2": {"Vzz_1e21_V_per_m2": 0.62, "asymmetry": 0.0, "Vzz_axis": "along c (towards a neighbouring Ca)", "isotope": "67Zn", "quadrupole_coupling_size_MHz": 1.82, "highest_NQR_line_MHz": 0.547}}}, "ground_state": {"method": "r²SCAN", "program": "dft", "energy_above_hull_meV_per_atom": 57, "magnetic_order": "none"}, "notes_on_the_results": {"notes": ["At Ca1 and Ca2, a coarser mesh of k-points may change the gradient by up to a quarter, or by 0.04 × 10²¹ V/m² where it is small."]}, "run_times": {"this_property": ["r²SCAN single point with electric field gradients, 2 runs (7 atoms): 8 s (1,323 k-points) and 15 s (2,048 k-points) on 16 vCPUs (AMD EPYC)."]}}